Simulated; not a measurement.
{"formula": "C20H26O16Zn2", "space_group": "P-1", "property": "orbital make-up of the electronic states", "method": {"name": "r²SCAN+rVV10, with Löwdin's projections of the states", "program": "our DFT code", "known_error": "In our tests on 61 crystals, our DFT code and VASP agreed within 0.05 eV on a centre and 1 point on a share nine times in ten, but another choice of orbitals often changes a share by 10 to 60% of itself, and typically moves a centre by 0.1 eV, or by 0.3 for an early metal's d and 0.7 for a metal's p."}, "notes": ["Our DFT code projects the states on free atoms' orbitals, made orthogonal by Löwdin's method, and our own script averages over energy, so counts and shares are approximate.", "A shell's centre is the mean energy of the middle 80% of its filled states, over all its element's atoms, and its marks are the means around their 10% and 90% points. Its count includes its share of the bonds, so a formally empty shell has one too.", "What a shell has below the lowest energy that is counted, as in the 2s bands of N, O and F, is left out, so its count can be short.", "In our tests against measurement (in arXiv:1505.05245 and arXiv:2007.11150), r²SCAN put the d states of Zn and Cd 1.6 to 3.2 eV too high.", "Energies are from the valence-band top, and states are counted down to −12 eV, or −17 for Zn 3d. A shell may have gaps between its marks, so its centre is a mean and needn't be a level. Weight in a distant band can pull a mark far out, and the centre too.", "The shares of the highest filled and the lowest empty state are means over any states that are degenerate with them. Those within 0.3 eV can differ, since a flatter band nearby can outweigh that state.", "The rest of the states lies in shells that aren't named, such as most elements' outer s, or in no orbital, as between the atoms. Most metals' empty p shells aren't projected on, so their neighbours' counts and shares take in part of that weight.", "The remaining notes are on the crystal's structure and ground state.", "The gap in r²SCAN+rVV10 is typically 20 to 30% too narrow, by our tests."], "structure": {"cell": {"a": 7.463, "b": 8.517, "c": 9.755, "alpha": 68.81, "beta": 77.68, "gamma": 85.86}, "sites": [["Zn", "2i", 0.0336, 0.1458, 0.1134], ["H", "2i", 0.1035, 0.1258, 0.5595], ["H", "2i", 0.1724, 0.5813, 0.9759], ["H", "2i", 0.2554, 0.5138, 0.6967], ["H", "2i", 0.2828, 0.6057, 0.2282], ["H", "2i", 0.3162, 0.8908, 0.0787], ["H", "2i", 0.2473, 0.8074, 0.5998], ["H", "2i", 0.2969, 0.7385, 0.899], ["H", "2i", 0.2783, 0.887, 0.2434], ["H", "2i", 0.3724, 0.0609, 0.3874], ["H", "2i", 0.4144, 0.0375, 0.6422], ["H", "2i", 0.4362, 0.3056, 0.0259], ["H", "2i", 0.4383, 0.1138, 0.0851], ["H", "2i", 0.466, 0.7094, 0.5866], ["C", "2i", 0.1485, 0.1933, 0.802], ["C", "2i", 0.1599, 0.3063, 0.2595], ["C", "2i", 0.153, 0.2523, 0.5312], ["C", "2i", 0.1825, 0.3083, 0.6419], ["C", "2i", 0.1878, 0.3617, 0.382], ["C", "2i", 0.2413, 0.473, 0.6065], ["C", "2i", 0.2525, 0.5238, 0.3449], ["C", "2i", 0.2772, 0.5801, 0.4571], ["C", "2i", 0.3756, 0.8007, 0.5233], ["C", "2i", 0.4684, 0.9704, 0.4439], ["O", "2i", 0.0816, 0.164, 0.2984], ["O", "2i", 0.1283, 0.2613, 0.8999], ["O", "2i", 0.146, 0.0364, 0.8315], ["O", "2i", 0.1881, 0.6874, 0.8901], ["O", "2i", 0.2151, 0.3968, 0.1248], ["O", "2i", 0.2669, 0.9579, 0.141], ["O", "2i", 0.3362, 0.7421, 0.411], ["O", "2i", 0.479, 0.7884, 0.9644]], "relaxed_in": "r²SCAN+rVV10", "starting_structure": "a measured one from the Crystallography Open Database"}, "values": {"filled_shells": {"Zn 3d": {"electrons_per_atom": 10.0, "centre_eV": -4.51, "lower_mark_eV": -6.2, "upper_mark_eV": -2.7}, "H 1s": {"electrons_per_atom": 0.5, "centre_eV": -6.11, "lower_mark_eV": -9.4, "upper_mark_eV": -2.6}, "C 2p": {"electrons_per_atom": 2.6, "centre_eV": -5.07, "lower_mark_eV": -9.6, "upper_mark_eV": -1.3}, "O 2p": {"electrons_per_atom": 4.8, "centre_eV": -4.17, "lower_mark_eV": -8.2, "upper_mark_eV": -1.2}}, "shares_within_0.3_eV_of_the_valence_band_top_percent": {"C 2p": 73, "O 2p": 23, "H 1s": 3, "the rest": 1}, "shares_within_0.3_eV_of_the_conduction_band_bottom_percent": {"C 2p": 79, "O 2p": 15, "H 1s": 1, "the rest": 5}, "shares_of_the_highest_filled_state_percent": {"C 2p": 75, "O 2p": 21, "H 1s": 3, "the rest": 1}, "shares_of_the_lowest_empty_state_percent": {"C 2p": 78, "O 2p": 15, "H 1s": 1, "the rest": 5}}, "ground_state": {"method": "r²SCAN+rVV10", "program": "our DFT code", "energy_above_hull_meV_per_atom": 138, "magnetic_order": "none"}, "run_times": {"this_property": ["Our DFT code, r²SCAN+rVV10 single point with density of states (64 atoms, 48 k-points, 392-point k-mesh for the density of states): 2.4 min on 16 vCPUs (AMD EPYC)."]}}